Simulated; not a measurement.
{"material": "amorphous Sb₂₁Ge₁₀Te₅₉Se₁₀", "nominal_atomic_percent": {"Ge": 10.0, "Sb": 21.0, "Se": 10.0, "Te": 59.0}, "how_its_cells_were_made": "A learned potential (a NEP) cooled 6 melts of about 100 atoms (starting temperature 1200 K) at 0.7 to 2.1 K/ps, under 0.3 GPa, and another, PET-MAD, annealed them. VASP, in r²SCAN+rVV10 without spin, then relaxed each glass's atoms and volume at 0 K. The melts were cooled under a load, which was chosen to bring six trial glasses near their measured densities. So fast a quench leaves more disorder than a real glass has, and the composition may really crystallise or unmix.", "cell": "Number 5 of 6. One cell's values scatter about the glass's.", "atoms_in_the_cell": {"Ge": 10, "Sb": 20, "Se": 10, "Te": 58}, "structure": {"method": "A learned potential's quench, last relaxed in r²SCAN+rVV10 by our DFT code.", "cubic_cell_side_angstrom": 15.029, "positions_angstrom": {"Ge": [[4.31, 6.91, 1.77], [4.25, 4.85, 13.59], [3.42, 13.4, 12.75], [5.36, 8.02, 9.26], [10.59, 5.88, 14.31], [13.25, 12.97, 2.33], [4.68, 12.79, 4.16], [10.08, 5.14, 1.59], [1.22, 5.68, 0.59], [1.08, 14.68, 0.55]], "Sb": [[14.76, 12.63, 11.26], [12.12, 5.54, 7.66], [8.42, 2.32, 3.11], [7.97, 2.98, 14.23], [9.74, 4.31, 11.05], [7.13, 0.35, 6.44], [8.52, 12.81, 3.53], [13.28, 7.17, 4.17], [13.89, 5.41, 11.24], [3.07, 2.88, 8.66], [7.75, 12.04, 9.68], [14.67, 2.28, 2.78], [14.43, 0.85, 8.44], [8.31, 8.39, 6.93], [10.7, 9.84, 2.32], [0.98, 10.45, 4.99], [0.84, 8.1, 7.98], [8.54, 8.25, 11.48], [5.3, 1.72, 11.97], [11.45, 12.89, 9.22]], "Se": [[7.84, 1.48, 11.9], [5.28, 14.35, 13.81], [8.43, 6.32, 13.39], [2.83, 5.13, 2.26], [8.68, 14.16, 8.56], [5.02, 6.91, 14.5], [6.0, 13.01, 6.16], [13.33, 10.95, 9.82], [1.51, 14.81, 13.22], [7.76, 4.65, 1.63]], "Te": [[1.72, 1.56, 6.44], [5.42, 14.41, 2.32], [0.68, 3.76, 5.11], [9.58, 0.09, 4.92], [12.39, 7.71, 14.71], [1.05, 1.82, 10.46], [13.57, 11.59, 13.73], [11.42, 6.69, 10.59], [12.34, 8.23, 6.63], [2.04, 13.3, 4.26], [5.78, 9.69, 7.29], [2.23, 10.61, 10.96], [1.68, 4.39, 13.39], [3.57, 13.16, 10.09], [4.92, 0.75, 9.1], [13.57, 9.74, 2.9], [7.74, 8.97, 0.86], [12.83, 14.87, 10.81], [13.76, 12.34, 6.37], [0.77, 13.35, 8.13], [8.2, 0.66, 0.78], [1.74, 12.38, 1.63], [3.01, 6.76, 9.34], [9.92, 10.73, 4.93], [3.04, 10.98, 13.62], [6.43, 11.48, 1.2], [8.76, 2.97, 7.78], [5.39, 10.27, 3.81], [9.83, 12.56, 11.57], [12.44, 3.91, 5.36], [12.71, 9.35, 12.26], [11.32, 3.56, 13.25], [6.11, 6.89, 3.72], [1.2, 7.44, 5.24], [10.58, 12.77, 1.49], [5.71, 3.66, 6.48], [5.21, 4.55, 11.2], [9.66, 4.72, 5.66], [5.87, 9.11, 11.58], [2.2, 1.55, 1.9], [9.66, 10.05, 8.79], [0.08, 7.96, 11.51], [3.02, 9.18, 2.04], [9.16, 10.18, 13.67], [5.45, 1.66, 4.26], [4.46, 5.99, 5.72], [2.52, 10.5, 7.37], [14.86, 5.13, 8.55], [11.15, 2.86, 2.09], [10.31, 6.96, 3.45], [13.42, 14.49, 4.63], [7.37, 6.39, 8.86], [11.12, 2.62, 9.24], [13.54, 0.02, 0.55], [13.97, 4.72, 1.43], [7.14, 12.4, 13.51], [1.16, 8.22, 0.1], [5.17, 2.8, 14.92]]}}, "density": {"method": "The volume that VASP's r²SCAN+rVV10 gave after the learned potential's quench.", "known_error": "It was about 4% under the measured density in 32 chalcogenide glasses and films.", "g_per_cm3": 5.55}, "thermal_conductivity": {"method": "Calculated by the harmonic theory of Allen and Feldman, in r²SCAN+rVV10 without spin, by our plane-wave PAW DFT code. That relaxed the cell's atoms again at its volume, to 0.003 eV/Å, and found its force constants by perturbation theory, at 300 eV and Γ. They were interpolated to 4×4×4 wavevectors, with the long-ranged forces of the Born charges. A mode's diffusivity sums its couplings to the others by the heat flux, and we gave that sum's delta function a Gaussian's standard deviation of 0.28 meV, which is four spacings of the lower half of the modes. The modes have Bose–Einstein statistics, and the structure is frozen at every temperature. Anharmonicity, the long free paths of sound waves, any electrons' heat and a film's interfaces are left out.", "known_error": "It usually reads low, and it failed its check on changes. For about 35 chalcogenide glasses and films at room temperature, it gave a median of about 0.75 of the measured value, and 0.6 to 1.15 for eight in ten. Most bulk selenides read about 0.7, as did Ge₂Sb₂Te₅, the best-measured film, while one laboratory's films and two Te-rich glasses mostly read high. It followed the changes among bulk Ge–Ga–Se glasses, but among like tellurides it did worse than assuming none. Other temperatures are unchecked, and many such glasses soften or crystallise below 600 K.", "cautions": ["Some of these results are doubtful; see the notes after them."], "at_300_k_w_per_m_k": 0.149, "along_x_y_and_z_at_300_k_w_per_m_k": [0.142, 0.149, 0.155], "by_temperature_w_per_m_k": {"100 K": 0.14, "150 K": 0.145, "200 K": 0.147, "250 K": 0.148, "300 K": 0.149, "400 K": 0.149, "500 K": 0.15, "600 K": 0.15}, "notes_on_the_results": {"cautions": ["In this cell, some interpolated modes away from Γ are imaginary, and are left out."]}}, "dielectric_response": {"method": "Perturbation theory in r²SCAN+rVV10 by our DFT code, on one shifted k-point, with the ions' part from the harmonic modes at Γ. One soft mode can dominate that part in a cell.", "known_error": "These weren't checked against measurements, and defect levels in a quenched cell's gap can inflate them. In 99 chalcogenide cells the electronic constant was a median 6% above that of a method in VASP, and the static one 9%. In this cell, the program warned that the k-points may be too few for this response.", "electronic_dielectric_constant": 18.2, "static_dielectric_constant": 48.4, "mean_born_charges_e": {"Ge": 2.4, "Sb": 3.64, "Se": -2.39, "Te": -1.26}}, "notes_on_the_results": {"remarks": ["1 of the 6 melts showed Bragg peaks at first, and ended amorphous only when cooled again, faster."]}, "run_times": ["r²SCAN+rVV10 relaxation, perturbation theory with a field and Allen–Feldman sums in our DFT code (98 atoms): 3,221 s on 16 vCPUs (AMD EPYC)."]}